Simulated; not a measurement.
{"formula": "Ag2SnTeO6", "space_group": "C2/m", "property": "effective masses", "method": {"name": "r²SCAN without spin–orbit coupling or phonons, as the bare bands' conductivity masses, averaged over each edge's carriers at 300 K", "program": "The DFT code and BoltzTraP2 26.3.1", "known_error": "Our tests don't cover masses that fail their checks, or that are from a gap under 0.1 eV."}, "notes": ["Carrier masses, by BoltzTraP2 on the DFT code's bands in r²SCAN without spin–orbit coupling, whose gap is 0.09 eV. They are averaged over the carriers in all of a band edge's valleys at 300 K, with one relaxation time. Below, k is in the reciprocal axes of the conventional cell. The figures in these notes are only a guide, and aren't given as values.", "The remaining notes are on the crystal's structure and ground state.", "The ground state's two gaps alone don't show whether spin–orbit coupling has inverted the bands.", "r²SCAN puts Cu's and Ag's filled d levels too high, so such a compound's gap is typically 0.8 to 1.5 eV too narrow, and can close."], "caution": "Some of these results are doubtful; see the notes after them.", "structure": {"cell": {"a": 9.539, "b": 5.59, "c": 5.535, "beta": 125.55}, "sites": [["Ag", "4i", 0.2501, 0, 0.7571], ["Sn", "2a", 0, 0, 0], ["Te", "2d", 0, 0.5, 0.5], ["O", "4i", 0.2589, 0, 0.3538], ["O", "8j", 0.0507, 0.2573, 0.7903]], "relaxed_in": "r²SCAN", "starting_structure": "a calculated one from the Alexandria database"}, "values": {"electron_mass_mₑ": null, "hole_mass_mₑ": null}, "ground_state": {"method": "r²SCAN", "program": "dft", "energy_above_hull_meV_per_atom": 71, "magnetic_order": "none"}, "notes_on_the_results": {"notes": ["Electrons, whose edge lies at Γ: 0.30 mₑ along b and 0.29 across that direction, with a harmonic mean of 0.29. Their density-of-states mass, with all bands and valleys, is 0.28 mₑ. At the edge's own wavevector, the next band lies 3.90 eV higher. Among the states within 0.1 eV of the edge, that vertical distance falls to about 3.81 eV.", "Holes, whose edge lies at a point near k = (0.89, 0, −0.18): 1.93 mₑ along b, 5.13 at 7° from a and 20.3 at 7° from the normal to the ab plane, with a harmonic mean of 3.94. Their density-of-states mass, with all bands and valleys, is 7.82 mₑ. At the edge's own wavevector, the next band lies 0.19 eV lower. Among the states within 0.1 eV of the edge, that vertical distance falls to about 0.05 eV.", "With a gap under 0.1 eV the masses are unsure, since a slight error in the levels could close it, or change a light mass greatly."]}, "run_times": {"this_property": ["r²SCAN single point with band energies, 5 runs (10 atoms, 7×7×7 k-mesh): from 8 s (bands at 121 k-points) to 14 s (bands at 320 k-points) on 16 vCPUs (AMD EPYC), summing to 50 s.", "r²SCAN single point with band energies (10 atoms, 7×7×7 k-mesh, bands at 1 k-point): 14 s on 4 vCPUs (AMD EPYC).", "BoltzTraP2, band interpolation and Boltzmann transport (10 atoms, 7 bands, 636 irreducible k-points): 10 s on 4 vCPUs (Intel Xeon).", "Together these used 15 vCPU-minutes."]}}